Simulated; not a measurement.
{"material": "Zn(0001) on C(110) (diamond structure)", "family": "metal films on covalent crystals", "design": {"metal": "Zn(0001)", "substrate": "diamond(110)"}, "interface": "Zn(0001) on C(110) (diamond structure)", "metal_structure": "hcp", "model": "A clean film on a clean face, at 0 K. It is strained to a common cell with at least six of its atoms to a layer, and never to a smaller one or a multiple of that, even where the two lattices match, so it usually meets the face at many different sites. The work of adhesion is the work to part them, or twice the metal's surface energy if that is less. The contact angle follows from it by the Young–Dupré equation.", "method": "r²SCAN+rVV10 with PAW at 450 eV, in the DFT code. The learned potential PET-MAD searched for the face's reconstruction and the film's placing, and DFT relaxed the lowest that it found, with the ceramic's lower half held and the film's outer layers rigid. There is no dipole correction. Each material's crystal and surface energy, and an insulator's band edges, were calculated once beforehand, and aren't among this design's timed runs.", "check_against_measurements": {"summary": "This method failed its check. The work of adhesion was compared with published wetting, mostly read at second hand. Nearly all is of liquid drops, whose works were divided by 0.78, the median ratio of the liquids' measured tensions to the calculated surface energies. On 27 pairs, changes were 0.65 J/m² off, where 0.45 was allowed and predicting none gives 0.61, and the values were 0.7 J/m² too high on average, perhaps because the measured faces were oxidised. Changes of metal on one crystal were 0.44 off, against 0.70, and changes of crystal 0.92, against 0.36. The angle was not scored, and the height and the barrier are unchecked. Only six of the listed crystals were compared, and no film of Sb, Bi or a compound.", "properties": {}}, "caution": "Some of these results are doubtful; see the notes after them.", "work_of_adhesion_J_per_m2": 1.15, "work_to_part_J_per_m2": 2.45, "work_to_part_before_sides_relax_J_per_m2": 4.82, "work_to_part_by_PET_MAD_J_per_m2": 2.27, "given_back_as_sides_relax_J_per_m2": {"film": 1.46, "ceramic": 0.91}, "contact_angle_degrees": 0, "metal_surface_energy_J_per_m2": 0.58, "ceramic_surface_energy_mean_of_both_faces_J_per_m2": 5.98, "first_layer_above_highest_ceramic_atom_angstrom": 2.2, "first_layer_to_nearest_ceramic_atom": {"Zn–C": {"least_angstrom": 2.09, "mean_angstrom": 2.67, "film_atoms": 12, "film_atoms_near_the_least": 8, "near_means_within_angstrom": 0.35}}, "in_the_top_angstrom_of_a_cell_of_the_bare_face": "4 C", "area_angstrom2": 71.6, "film_principal_strains": [0.0464, -0.0388], "angle_as_laid_between_film_shortest_in_plane_bond_and_face_shortest_repeat_degrees": 27.9, "k_mesh": [5, 2, 1], "electron_barrier_with_HSE06_edges_eV": 4.09, "ceramic_HSE06_gap_on_its_mesh_eV": 5.34, "barrier_range_over_the_middle_atoms_eV": 0.19, "barrier_definition": "The bulk's HSE06 conduction edge, lined up on the electrostatic potential at the slab's middle atoms, less the slab's r²SCAN+rVV10 Fermi level. The range is the span of those atoms' line-ups. That span is between single sites of a thin, relaxed slab, and isn't the mean's error. In 173 test designs the innermost atoms alone moved the mean by at most about 0.25 eV.", "bulk_HSE06_and_r2SCAN_edges_seconds_on_16_CPUs": 7, "structure_relaxed_by_PET_MAD": {"cell_angstrom": [[5.032, 0.0, 0.0], [0.0, 14.232, 0.0], [0.0, 0.0, 28.264]], "elements": ["C", "C", "C", "C", "C", "C", "C", "C", "C", "C", "C", "C", "C", "C", "C", "C", "C", "C", "C", "C", "C", "C", "C", "C", "C", "C", "C", "C", "C", "C", "C", "C", "C", "C", "C", "C", "C", "C", "C", "C", "C", "C", "C", "C", "C", "C", "C", "C", "C", "C", "C", "C", "C", "C", "C", "C", "C", "C", "C", "C", "C", "C", "C", "C", "C", "C", "C", "C", "C", "C", "C", "C", "C", "C", "C", "C", "C", "C", "C", "C", "C", "C", "C", "C", "C", "C", "C", "C", "C", "C", "C", "C", "C", "C", "C", "C", "C", "C", "C", "C", "C", "C", "C", "C", "C", "C", "C", "C", "C", "C", "C", "C", "Zn", "Zn", "Zn", "Zn", "Zn", "Zn", "Zn", "Zn", "Zn", "Zn", "Zn", "Zn", "Zn", "Zn", "Zn", "Zn", "Zn", "Zn", "Zn", "Zn", "Zn", "Zn", "Zn", "Zn", "Zn", "Zn", "Zn", "Zn", "Zn", "Zn", "Zn", "Zn", "Zn", "Zn", "Zn", "Zn", "Zn", "Zn", "Zn", "Zn", "Zn", "Zn", "Zn", "Zn", "Zn", "Zn", "Zn", "Zn"], "positions_angstrom": [[3.774, 2.775, 5.503], [3.774, 6.333, 5.503], [3.774, 9.891, 5.503], [3.774, 13.449, 5.503], [1.258, 2.775, 5.503], [1.258, 6.333, 5.503], [1.258, 9.891, 5.503], [1.258, 13.449, 5.503], [2.516, 14.127, 5.5], [2.516, 3.453, 5.5], [2.516, 7.011, 5.5], [2.516, 10.569, 5.5], [0.0, 14.127, 5.5], [0.0, 3.453, 5.5], [0.0, 7.011, 5.5], [0.0, 10.569, 5.5], [0.0, 0.923, 6.558], [0.0, 4.481, 6.558], [0.0, 8.039, 6.558], [0.0, 11.598, 6.558], [2.516, 0.923, 6.558], [2.516, 4.481, 6.558], [2.516, 8.039, 6.558], [2.516, 11.598, 6.558], [3.774, 1.745, 6.558], [3.774, 5.303, 6.558], [3.774, 8.861, 6.558], [3.774, 12.419, 6.558], [1.258, 1.745, 6.558], [1.258, 5.303, 6.558], [1.258, 8.861, 6.558], [1.258, 12.419, 6.558], [3.774, 2.672, 7.852], [3.774, 6.23, 7.852], [3.774, 9.788, 7.852], [3.774, 13.346, 7.852], [1.258, 2.672, 7.852], [1.258, 6.23, 7.852], [1.258, 9.788, 7.852], [1.258, 13.346, 7.852], [2.516, 14.229, 7.852], [2.516, 3.555, 7.852], [2.516, 7.113, 7.852], [2.516, 10.671, 7.852], [0.0, 14.229, 7.852], [0.0, 3.555, 7.852], [0.0, 7.113, 7.852], [0.0, 10.671, 7.852], [0.0, 0.89, 9.108], [0.0, 4.448, 9.108], [0.0, 8.006, 9.108], [0.0, 11.564, 9.108], [2.516, 0.89, 9.108], [2.516, 4.448, 9.108], [2.516, 8.006, 9.108], [2.516, 11.564, 9.108], [1.258, 1.779, 9.108], [1.258, 5.337, 9.108], [1.258, 8.895, 9.108], [1.258, 12.453, 9.108], [3.774, 1.779, 9.108], [3.774, 5.337, 9.108], [3.774, 8.895, 9.108], [3.774, 12.453, 9.108], [3.774, 2.67, 10.372], [3.775, 6.228, 10.372], [3.774, 9.785, 10.373], [3.773, 13.344, 10.372], [1.258, 2.67, 10.372], [1.259, 6.228, 10.372], [1.258, 9.785, 10.373], [1.258, 13.344, 10.372], [2.515, 14.232, 10.369], [2.516, 3.557, 10.369], [2.516, 7.116, 10.37], [2.516, 10.673, 10.37], [-0.001, 14.232, 10.369], [0.0, 3.557, 10.369], [0.001, 7.116, 10.37], [-0.0, 10.673, 10.37], [-0.002, 0.904, 11.639], [0.001, 4.461, 11.637], [0.001, 8.019, 11.641], [-0.002, 11.577, 11.638], [2.514, 0.904, 11.639], [2.517, 4.461, 11.637], [2.517, 8.019, 11.641], [2.514, 11.577, 11.638], [1.257, 1.771, 11.631], [1.259, 5.329, 11.63], [1.258, 8.887, 11.633], [1.256, 12.446, 11.63], [3.773, 1.771, 11.631], [3.775, 5.329, 11.63], [3.774, 8.887, 11.633], [3.772, 12.446, 11.63], [3.773, 2.702, 12.898], [3.778, 6.262, 12.9], [3.774, 9.82, 12.902], [3.769, 13.38, 12.899], [1.257, 2.702, 12.898], [1.262, 6.262, 12.9], [1.258, 9.82, 12.902], [1.253, 13.38, 12.899], [2.512, 14.192, 12.863], [2.516, 3.515, 12.86], [2.519, 7.074, 12.866], [2.516, 10.632, 12.862], [-0.004, 14.192, 12.863], [0.0, 3.515, 12.86], [0.003, 7.074, 12.866], [-0.0, 10.632, 12.862], [3.708, 11.89, 14.329], [6.224, 11.89, 14.329], [5.014, 15.086, 16.578], [3.756, 15.445, 14.351], [7.53, 15.086, 16.578], [6.272, 15.445, 14.351], [3.835, 18.998, 14.328], [2.533, 22.186, 16.586], [6.351, 18.998, 14.328], [5.049, 22.186, 16.586], [3.779, 22.56, 14.355], [6.295, 22.56, 14.355], [4.912, 11.538, 16.506], [7.428, 11.538, 16.506], [6.123, 13.267, 18.037], [3.924, 16.941, 18.035], [3.607, 13.267, 18.037], [6.439, 16.941, 18.035], [5.154, 18.639, 16.508], [3.94, 20.364, 18.044], [2.638, 18.639, 16.508], [6.456, 20.364, 18.044], [6.15, 24.06, 18.018], [3.634, 24.06, 18.018], [3.136, 11.542, 20.394], [5.652, 11.542, 20.394], [4.394, 13.914, 20.394], [3.136, 16.286, 20.394], [6.91, 13.914, 20.394], [5.652, 16.286, 20.394], [4.394, 18.658, 20.394], [3.136, 21.03, 20.394], [6.91, 18.658, 20.394], [5.652, 21.03, 20.394], [4.394, 23.402, 20.394], [6.91, 23.402, 20.394], [4.394, 10.751, 22.764], [6.91, 10.751, 22.764], [5.652, 13.123, 22.764], [4.394, 15.495, 22.764], [3.136, 13.123, 22.764], [6.91, 15.495, 22.764], [5.652, 17.867, 22.764], [4.394, 20.239, 22.764], [3.136, 17.867, 22.764], [6.91, 20.239, 22.764], [5.652, 22.611, 22.764], [3.136, 22.611, 22.764]]}, "structure_relaxed_by_DFT": {"cell_angstrom": [[5.032, 0.0, 0.0], [0.0, 14.232, 0.0], [0.0, 0.0, 28.264]], "elements": ["C", "C", "C", "C", "C", "C", "C", "C", "C", "C", "C", "C", "C", "C", "C", "C", "C", "C", "C", "C", "C", "C", "C", "C", "C", "C", "C", "C", "C", "C", "C", "C", "C", "C", "C", "C", "C", "C", "C", "C", "C", "C", "C", "C", "C", "C", "C", "C", "C", "C", "C", "C", "C", "C", "C", "C", "C", "C", "C", "C", "C", "C", "C", "C", "C", "C", "C", "C", "C", "C", "C", "C", "C", "C", "C", "C", "C", "C", "C", "C", "C", "C", "C", "C", "C", "C", "C", "C", "C", "C", "C", "C", "C", "C", "C", "C", "C", "C", "C", "C", "C", "C", "C", "C", "C", "C", "C", "C", "C", "C", "C", "C", "Zn", "Zn", "Zn", "Zn", "Zn", "Zn", "Zn", "Zn", "Zn", "Zn", "Zn", "Zn", "Zn", "Zn", "Zn", "Zn", "Zn", "Zn", "Zn", "Zn", "Zn", "Zn", "Zn", "Zn", "Zn", "Zn", "Zn", "Zn", "Zn", "Zn", "Zn", "Zn", "Zn", "Zn", "Zn", "Zn", "Zn", "Zn", "Zn", "Zn", "Zn", "Zn", "Zn", "Zn", "Zn", "Zn", "Zn", "Zn"], "positions_angstrom": [[3.774, 2.775, 5.503], [3.774, 6.333, 5.503], [3.774, 9.891, 5.503], [3.774, 13.449, 5.503], [1.258, 2.775, 5.503], [1.258, 6.333, 5.503], [1.258, 9.891, 5.503], [1.258, 13.449, 5.503], [2.516, 14.127, 5.5], [2.516, 3.453, 5.5], [2.516, 7.011, 5.5], [2.516, 10.569, 5.5], [0.0, 14.127, 5.5], [0.0, 3.453, 5.5], [0.0, 7.011, 5.5], [0.0, 10.569, 5.5], [0.0, 0.923, 6.558], [0.0, 4.481, 6.558], [0.0, 8.039, 6.558], [0.0, 11.598, 6.558], [2.516, 0.923, 6.558], [2.516, 4.481, 6.558], [2.516, 8.039, 6.558], [2.516, 11.598, 6.558], [3.774, 1.745, 6.558], [3.774, 5.303, 6.558], [3.774, 8.861, 6.558], [3.774, 12.419, 6.558], [1.258, 1.745, 6.558], [1.258, 5.303, 6.558], [1.258, 8.861, 6.558], [1.258, 12.419, 6.558], [3.774, 2.672, 7.852], [3.774, 6.23, 7.852], [3.774, 9.788, 7.852], [3.774, 13.346, 7.852], [1.258, 2.672, 7.852], [1.258, 6.23, 7.852], [1.258, 9.788, 7.852], [1.258, 13.346, 7.852], [2.516, 14.229, 7.852], [2.516, 3.555, 7.852], [2.516, 7.113, 7.852], [2.516, 10.671, 7.852], [0.0, 14.229, 7.852], [0.0, 3.555, 7.852], [0.0, 7.113, 7.852], [0.0, 10.671, 7.852], [0.0, 0.89, 9.108], [0.0, 4.448, 9.108], [0.0, 8.006, 9.108], [0.0, 11.564, 9.108], [2.516, 0.89, 9.108], [2.516, 4.448, 9.108], [2.516, 8.006, 9.108], [2.516, 11.564, 9.108], [1.258, 1.779, 9.108], [1.258, 5.337, 9.108], [1.258, 8.895, 9.108], [1.258, 12.453, 9.108], [3.774, 1.779, 9.108], [3.774, 5.337, 9.108], [3.774, 8.895, 9.108], [3.774, 12.453, 9.108], [3.773, 2.67, 10.371], [3.774, 6.229, 10.37], [3.774, 9.787, 10.371], [3.773, 13.345, 10.37], [1.257, 2.67, 10.371], [1.258, 6.229, 10.37], [1.258, 9.787, 10.371], [1.257, 13.345, 10.37], [2.514, 14.228, 10.369], [2.515, 3.553, 10.368], [2.516, 7.112, 10.369], [2.515, 10.669, 10.368], [-0.002, 14.228, 10.369], [-0.001, 3.553, 10.368], [0.0, 7.112, 10.369], [-0.0, 10.669, 10.368], [-0.004, 0.902, 11.636], [-0.0, 4.46, 11.633], [0.002, 8.018, 11.636], [-0.001, 11.576, 11.632], [2.512, 0.902, 11.636], [2.516, 4.46, 11.633], [2.518, 8.018, 11.636], [2.515, 11.576, 11.632], [1.255, 1.767, 11.629], [1.259, 5.326, 11.624], [1.259, 8.884, 11.629], [1.256, 12.442, 11.624], [3.771, 1.767, 11.629], [3.774, 5.326, 11.624], [3.775, 8.884, 11.629], [3.772, 12.442, 11.624], [3.771, 2.703, 12.876], [3.78, 6.26, 12.873], [3.775, 9.819, 12.875], [3.766, 13.376, 12.873], [1.255, 2.703, 12.876], [1.264, 6.26, 12.873], [1.259, 9.819, 12.875], [1.251, 13.376, 12.873], [2.51, 14.184, 12.844], [2.512, 3.512, 12.842], [2.52, 7.068, 12.844], [2.518, 10.628, 12.841], [-0.006, 14.184, 12.844], [-0.004, 3.512, 12.842], [0.004, 7.068, 12.844], [0.002, 10.628, 12.841], [3.662, 11.886, 14.336], [6.178, 11.886, 14.336], [5.001, 15.118, 16.59], [3.755, 15.443, 14.359], [7.517, 15.118, 16.59], [6.271, 15.443, 14.359], [3.885, 19.002, 14.338], [2.546, 22.235, 16.589], [6.401, 19.002, 14.338], [5.062, 22.235, 16.589], [3.792, 22.559, 14.358], [6.308, 22.559, 14.358], [4.877, 11.576, 16.517], [7.393, 11.576, 16.517], [6.065, 13.281, 18.063], [3.963, 17.02, 18.064], [3.549, 13.281, 18.063], [6.479, 17.02, 18.064], [5.184, 18.694, 16.52], [3.997, 20.401, 18.066], [2.668, 18.694, 16.52], [6.513, 20.401, 18.066], [6.1, 24.138, 18.064], [3.584, 24.138, 18.064], [3.138, 11.545, 20.342], [5.654, 11.545, 20.342], [4.396, 13.917, 20.342], [3.138, 16.289, 20.342], [6.912, 13.917, 20.342], [5.654, 16.289, 20.342], [4.396, 18.661, 20.342], [3.138, 21.033, 20.342], [6.912, 18.661, 20.342], [5.654, 21.033, 20.342], [4.396, 23.406, 20.342], [6.912, 23.406, 20.342], [4.396, 10.755, 22.712], [6.912, 10.755, 22.712], [5.654, 13.127, 22.712], [4.396, 15.499, 22.712], [3.138, 13.127, 22.712], [6.912, 15.499, 22.712], [5.654, 17.871, 22.712], [4.396, 20.243, 22.712], [3.138, 17.871, 22.712], [6.912, 20.243, 22.712], [5.654, 22.615, 22.712], [3.138, 22.615, 22.712]]}, "work_of_adhesion_is_capped": "The calculated work to part is larger than the metal's own work of cohesion, so the work of adhesion is the latter. The work to part is the interface's, and a margin of under about 0.1 J/m² doesn't settle which would break first.", "notes_on_the_results": {"warnings": ["The first layer's atoms have moved sideways against one another by 0.9 Å in rms, so that layer has turned or rearranged under the rest of the film, and the results are for that structure. In PET-MAD this placing takes 2.27 J/m² to part, against a median of 2.18 for all 16.", "The first layer has been pulled out of shape. For 4 of its 12 Zn, the nearest atom of the film's other layers is 4.03 Å away, against 2.80 Å as it was laid. Parting the film just behind that layer wasn't calculated.", "In every placing that PET-MAD tried, some atom left its layer, so this interface is not abrupt."]}, "run_times": ["search of a film's placings with PET-MAD (160 atoms): 228 s on 16 vCPUs (AMD EPYC).", "r²SCAN+rVV10 relaxation of a slab, 6 runs (48 to 160 atoms): 60 to 1,805 s each on 16 vCPUs (Intel Xeon).", "r²SCAN+rVV10 levels of a slab (160 atoms): 71 s on 16 vCPUs (AMD EPYC)."]}